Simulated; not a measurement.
{"formula": "In3V2F9", "space_group": "R-3c", "property": "magnetic ordering temperature, exchange couplings and magnons", "method": {"name": "r²SCAN+U (U = 1 eV on V) fit to collinear orders' energies, with a classical Monte Carlo", "program": "The DFT code and UppASD 6.0.2", "known_error": "On oxides and fluorides with a U it was mostly too low, and came within a quarter of the measured ordering temperature for 7 of 9 in our first test but only 1 of 11 in a second, where it gave 0.1 to 2 times the measured one, and it was far too high for a ferromagnetic iodide."}, "notes": ["These values belong to the calculated collinear order, which may well not be the real one, and another order would have others.", "The couplings are from the energies of collinear orders, with the relaxed crystal held. 12 runs were made, in cells of up to 56 atoms. The k-meshes have 12 to 27 points.", "The magnons are from linear spin-wave theory without anisotropy.", "The Curie–Weiss temperature is much rougher than an ordering temperature, and can have the wrong sign where couplings compete.", "A coupling's neighbours are the number of such pairs that an atom of its first site has, on average.", "With the same couplings, quantum spins S would have mean-field and Curie–Weiss temperatures (S + 1)/S times as large as these classical ones.", "With a U the couplings and magnons may still be too strong. Classical spins order too low, which can hide that in the temperature.", "The remaining notes are on the crystal's structure and ground state.", "In our tests on five chlorides and bromides, the gap in r²SCAN with a U was up to 1.5 eV too narrow. We have tested no fluoride, whose gap may be several eV too narrow.", "r²SCAN+U can choose the wrong magnetic order, or give one to a crystal that really has none."], "values": {"neel_temperature_K": 0.82, "mean_field_temperature_K": 19, "curie_weiss_temperature_K": -18, "model_keeps_the_order": true, "magnon_bandwidth_meV": 1.5, "fastest_magnon_speed_km_per_s": 0.69, "slowest_magnon_speed_km_per_s": 0.43, "mean_spins_with_what_they_induce_μB": {"V": 2.0}, "chief_couplings": [{"pair": "V–V", "distance_Å": 2.85, "neighbours": 1, "spins": "opposed", "J_meV": -4.75}, {"pair": "V–V", "distance_Å": 4.38, "neighbours": 1, "spins": "parallel", "J_meV": 0.05}, {"pair": "V–V", "distance_Å": 6.14, "neighbours": 3, "spins": "parallel", "J_meV": 0.0}, {"pair": "V–V", "distance_Å": 6.43, "neighbours": 3, "spins": "opposed", "J_meV": -0.02}, {"pair": "V–V", "distance_Å": 6.58, "neighbours": 6, "spins": "opposed", "J_meV": 0.0}]}, "structure": {"cell": {"a": 10.607, "c": 14.456}, "sites": [["In", "18e", 0.3792, 0, 0.25], ["V", "12c", 0, 0, 0.1514], ["F", "18e", 0.864, 0, 0.25], ["F", "36f", 0.0137, 0.1623, 0.0876]], "relaxed_in": "r²SCAN+U (U = 1 eV on V)", "starting_structure": "a calculated one from the Alexandria database"}, "ground_state": {"method": "r²SCAN+U", "program": "dft", "energy_above_hull_meV_per_atom": 103, "magnetic_order": "antiferromagnetic"}, "notes_on_the_results": {"notes": ["They are fitted to E = −Σ J e·e over pairs of unit vectors, so a positive J favours parallel spins. There are 6 couplings, out to 7.2 Å, which take in those of longer bonds. Of the couplings, 1 is too small to tell from none, and taken as none. The fit misses the energies by 0.01 meV per spin, where those energies span 4.9 meV per spin.", "All of one atom's couplings add up to: V +4.89 meV. In such a sum each counts as positive where it favours this order. In the model, parallel spins lie 4.8 meV per spin above this order, with the structure held.", "In the model this order is stable against every small turn, so no spiral, canting or other order lies lower."]}, "run_times": {"this_property": ["r²SCAN+U single point, 9 runs (spin-polarised): from 10 s (28 atoms, 3×3×3 k-mesh) to 21 s (56 atoms, 12 k-points) on 16 vCPUs (AMD EPYC), summing to 2.6 min.", "r²SCAN+U single point, 3 runs (28 atoms, 3×3×3 k-mesh, spin-polarised): 19 to 35 s each on 4 vCPUs (AMD EPYC), summing to 81 s.", "UppASD, classical Heisenberg Monte Carlo temperature scan with the model's ground state and spin waves (4 spins and 28 couplings per cell, supercells of some thousands of spins): 19 s on 16 vCPUs (AMD EPYC).", "Together these used 52 vCPU-minutes."]}}